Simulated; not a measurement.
{"material": "amorphous Hf₀.₈Al₀.₂O₁.₁₆N₀.₅ on GaN", "family": "amorphous insulators on GaN and silicon carbide", "design": {"channel": "GaN", "host": "Hf", "guest": "Al", "share": 0.2, "nitrogen": 0.3}, "what": "one periodic stack of amorphous Hf₀.₈Al₀.₂O₁.₁₆N₀.₅ and GaN(0001), with two interfaces", "formula": "Al8Ga120Hf32H18N142O52", "method": "Quenched from the melt with the learned potential PET-MAD, and partly relaxed in r²SCAN with the channel's inner planes held. The barriers use this stack's line-up, HSE06 edges for the channel, and dielectric-dependent PBE0 edges for the vibrating glass. The channel is two mirrored halves, whose backs are capped with hydrogen and face each other across a gap.", "check_against_measurements": {"summary": "Barriers for holes were compared with 18 photoemission values from three groups, mostly of simple oxides on GaN. A change of insulator within one group's values was 0.63 eV off, against 1.03 eV for predicting no change, but among the metal oxides alone it was hardly better than predicting no change. Barriers for electrons failed the same check (1.6 eV off, no better than no change), and oxynitrides, the interface's own dipole and the other properties are unchecked.", "properties": {"barrier for holes": {"bar": "missed, with an error in a change of 0.63 eV, where 0.5 was allowed and predicting no change gives 1.03", "least_change_taken_as_resolved": "0.65 eV"}}, "failed": {"barrier for electrons": "an error in a change of 1.63 eV, against a bar of 0.50 and 1.60 for predicting no change"}}, "known_limit": "Against 12 measured cases on GaN and SiC, ten of this method's conduction edges were within about 0.8 eV, as often high as low. MgO's was about 3 eV too low, and that of an oxide of Al and Ti 1.5 eV too high. So a change in the barrier for electrons between insulators was no better than predicting none.", "caveats": ["By our own rule, a cell is partly crystallised if its cations' strongest Bragg peak is over half a perfect crystal's. Glassy ones have 0.15 to 0.4 of it, and some lie between.", "The hybrid's gaps of these glasses can miss those of real films by about 2 eV either way. Silica's is 9.9 eV against a measured 8.9 (Afanas'ev and Stesmans, 2000), and MgO's barriers on GaN are 2.3 eV for holes and 0.1 for electrons, against a measured 1.2 and 2.8 (Supardan and colleagues, 2019)."], "against_photoemission": "This very pair wasn't compared. In the check's HfO₂ on GaN, the barrier for holes is 0.31 eV above the median of 2 series of measurements (whose values span 1.3 eV). Nitrogen moves the valence edge, and this design may miss by another amount.", "quench_ps": 13.8, "partly_crystallised": false, "strongest_bragg_peak_of_the_cations": 0.376, "barriers_ev": {"electrons": 0.915, "holes": 0.256}, "r2scan_gap_at_one_k_point_ev": 2.202, "largest_force_left_ev_angstrom": 0.121, "structure_from_learned_potential": {"lattice_angstrom": [[9.567, 5.524, 0.0], [-9.567, 5.524, 0.0], [0.0, 0.0, 44.002]], "sites_fractional": [["Ga", 0.0011, 0.5003, 0.6373], ["Ga", 0.1703, 0.8326, 0.6365], ["Ga", 0.0026, 0.0017, 0.6353], ["Ga", 0.1723, 0.3385, 0.6385], ["Ga", 0.3359, 0.6711, 0.6375], ["Ga", 0.3364, 0.1681, 0.6366], ["Ga", 0.4981, 0.4984, 0.6375], ["Ga", 0.6686, 0.8351, 0.6366], ["Ga", 0.5071, 0.0061, 0.6389], ["Ga", 0.6689, 0.3367, 0.6364], ["Ga", 0.8356, 0.6667, 0.6353], ["Ga", 0.8354, 0.168, 0.6373], ["N", 0.1672, 0.665, 0.6228], ["N", 0.3377, 0.0002, 0.6237], ["N", 0.1697, 0.1707, 0.6233], ["N", 0.3352, 0.5046, 0.6228], ["N", 0.5023, 0.8379, 0.6232], ["N", 0.5031, 0.3352, 0.622], ["N", 0.667, 0.6667, 0.6226], ["N", 0.8354, 0.0027, 0.6224], ["N", 0.6706, 0.1703, 0.6231], ["N", 0.836, 0.4999, 0.6221], ["N", 0.0038, 0.8346, 0.6223], ["N", 0.0025, 0.3337, 0.6236], ["Ga", 0.1667, 0.6661, 0.5784], ["Ga", 0.3344, 0.0, 0.5788], ["Ga", 0.1674, 0.168, 0.5786], ["Ga", 0.3336, 0.5007, 0.5787], ["Ga", 0.5, 0.834, 0.5788], ["Ga", 0.5007, 0.334, 0.5782], ["Ga", 0.6662, 0.6663, 0.5784], ["Ga", 0.8333, 0.0004, 0.5782], ["Ga", 0.6669, 0.1668, 0.5786], ["Ga", 0.8338, 0.4996, 0.578], ["Ga", 0.0006, 0.8333, 0.578], ["Ga", 0.0005, 0.3334, 0.5789], ["N", 0.0, 0.5, 0.5641], ["N", 0.1667, 0.8333, 0.5641], ["N", 0.0, 0.0, 0.5641], ["N", 0.1667, 0.3333, 0.5641], ["N", 0.3333, 0.6667, 0.5641], ["N", 0.3333, 0.1667, 0.5641], ["N", 0.5, 0.5, 0.5641], ["N", 0.6667, 0.8333, 0.5641], ["N", 0.5, 0.0, 0.5641], ["N", 0.6667, 0.3333, 0.5641], ["N", 0.8333, 0.6667, 0.5641], ["N", 0.8333, 0.1667, 0.5641], ["Ga", 0.0, 0.5, 0.5196], ["Ga", 0.1667, 0.8333, 0.5196], ["Ga", 0.0, 0.0, 0.5196], ["Ga", 0.1667, 0.3333, 0.5196], ["Ga", 0.3333, 0.6667, 0.5196], ["Ga", 0.3333, 0.1667, 0.5196], ["Ga", 0.5, 0.5, 0.5196], ["Ga", 0.6667, 0.8333, 0.5196], ["Ga", 0.5, 0.0, 0.5196], ["Ga", 0.6667, 0.3333, 0.5196], ["Ga", 0.8333, 0.6667, 0.5196], ["Ga", 0.8333, 0.1667, 0.5196], ["N", 0.1667, 0.6667, 0.505], ["N", 0.3333, 1.0, 0.505], ["N", 0.1667, 0.1667, 0.505], ["N", 0.3333, 0.5, 0.505], ["N", 0.5, 0.8333, 0.505], ["N", 0.5, 0.3333, 0.505], ["N", 0.6667, 0.6667, 0.505], ["N", 0.8333, 1.0, 0.505], ["N", 0.6667, 0.1667, 0.505], ["N", 0.8333, 0.5, 0.505], ["N", 0.0, 0.8333, 0.505], ["N", 1.0, 0.3333, 0.505], ["Ga", 0.1667, 0.6667, 0.4606], ["Ga", 0.3333, 1.0, 0.4606], ["Ga", 0.1667, 0.1667, 0.4606], ["Ga", 0.3333, 0.5, 0.4606], ["Ga", 0.5, 0.8333, 0.4606], ["Ga", 0.5, 0.3333, 0.4606], ["Ga", 0.6667, 0.6667, 0.4606], ["Ga", 0.8333, 1.0, 0.4606], ["Ga", 0.6667, 0.1667, 0.4606], ["Ga", 0.8333, 0.5, 0.4606], ["Ga", 0.0, 0.8333, 0.4606], ["Ga", 1.0, 0.3333, 0.4606], ["N", 0.0, 0.5, 0.446], ["N", 0.1667, 0.8333, 0.446], ["N", 0.0, 0.0, 0.446], ["N", 0.1667, 0.3333, 0.446], ["N", 0.3333, 0.6667, 0.446], ["N", 0.3333, 0.1667, 0.446], ["N", 0.5, 0.5, 0.446], ["N", 0.6667, 0.8333, 0.446], ["N", 0.5, 0.0, 0.446], ["N", 0.6667, 0.3333, 0.446], ["N", 0.8333, 0.6667, 0.446], ["N", 0.8333, 0.1667, 0.446], ["Ga", 0.0, 0.5, 0.4015], ["Ga", 0.1667, 0.8333, 0.4015], ["Ga", 0.0, 0.0, 0.4015], ["Ga", 0.1667, 0.3333, 0.4015], ["Ga", 0.3333, 0.6667, 0.4015], ["Ga", 0.3333, 0.1667, 0.4015], ["Ga", 0.5, 0.5, 0.4015], ["Ga", 0.6667, 0.8333, 0.4015], ["Ga", 0.5, 0.0, 0.4015], ["Ga", 0.6667, 0.3333, 0.4015], ["Ga", 0.8333, 0.6667, 0.4015], ["Ga", 0.8333, 0.1667, 0.4015], ["N", 0.1667, 0.6667, 0.387], ["N", 0.3333, 1.0, 0.387], ["N", 0.1667, 0.1667, 0.387], ["N", 0.3333, 0.5, 0.387], ["N", 0.5, 0.8333, 0.387], ["N", 0.5, 0.3333, 0.387], ["N", 0.6667, 0.6667, 0.387], ["N", 0.8333, 1.0, 0.387], ["N", 0.6667, 0.1667, 0.387], ["N", 0.8333, 0.5, 0.387], ["N", 0.0, 0.8333, 0.387], ["N", 1.0, 0.3333, 0.387], ["H", 0.3333, 1.0, 0.3638], ["H", 0.1667, 0.1667, 0.3638], ["H", 0.3333, 0.5, 0.3638], ["H", 0.5, 0.8333, 0.3638], ["H", 0.6667, 0.6667, 0.3638], ["H", 0.6667, 0.1667, 0.3638], ["H", 0.8333, 0.5, 0.3638], ["H", 0.0, 0.8333, 0.3638], ["H", 1.0, 0.3333, 0.3638], ["Ga", 0.9961, 0.4937, 0.9979], ["Ga", 0.1639, 0.8286, 0.0003], ["Ga", 0.9976, 0.9963, 0.0001], ["Ga", 0.1642, 0.3291, 0.0012], ["Ga", 0.3313, 0.6648, 0.0002], ["Ga", 0.3285, 0.1587, 0.0017], ["Ga", 0.5015, 0.4994, 0.0032], ["Ga", 0.6633, 0.8294, 0.0006], ["Ga", 0.4981, 0.9936, 0.0011], ["Ga", 0.665, 0.3261, 0.9984], ["Ga", 0.8324, 0.6641, 0.9989], ["Ga", 0.8323, 0.1636, 0.001], ["N", 0.1625, 0.6609, 0.014], ["N", 0.3304, 0.993, 0.0148], ["N", 0.1638, 0.1633, 0.015], ["N", 0.3321, 0.4977, 0.0144], ["N", 0.4964, 0.827, 0.0153], ["N", 0.4995, 0.3293, 0.0143], ["N", 0.6678, 0.6645, 0.0154], ["N", 0.8311, 0.9966, 0.0143], ["N", 0.6651, 0.1632, 0.0149], ["N", 0.8303, 0.495, 0.0135], ["N", 0.9983, 0.8293, 0.0147], ["N", 0.9986, 0.3311, 0.0148], ["Ga", 0.1658, 0.6656, 0.0586], ["Ga", 0.3329, 0.9986, 0.0592], ["Ga", 0.166, 0.1661, 0.0593], ["Ga", 0.333, 0.5001, 0.0593], ["Ga", 0.4996, 0.8324, 0.0593], ["Ga", 0.5009, 0.3327, 0.0591], ["Ga", 0.6679, 0.667, 0.0594], ["Ga", 0.8332, 0.9996, 0.0589], ["Ga", 0.6667, 0.1668, 0.0591], ["Ga", 0.8331, 0.4994, 0.0582], ["Ga", 0.9997, 0.8325, 0.0589], ["Ga", 0.9997, 0.3337, 0.0591], ["N", 0.0, 0.5, 0.0736], ["N", 0.1667, 0.8333, 0.0736], ["N", 0.0, 0.0, 0.0736], ["N", 0.1667, 0.3333, 0.0736], ["N", 0.3333, 0.6667, 0.0736], ["N", 0.3333, 0.1667, 0.0736], ["N", 0.5, 0.5, 0.0736], ["N", 0.6667, 0.8333, 0.0736], ["N", 0.5, 0.0, 0.0736], ["N", 0.6667, 0.3333, 0.0736], ["N", 0.8333, 0.6667, 0.0736], ["N", 0.8333, 0.1667, 0.0736], ["Ga", 0.0, 0.5, 0.118], ["Ga", 0.1667, 0.8333, 0.118], ["Ga", 0.0, 0.0, 0.118], ["Ga", 0.1667, 0.3333, 0.118], ["Ga", 0.3333, 0.6667, 0.118], ["Ga", 0.3333, 0.1667, 0.118], ["Ga", 0.5, 0.5, 0.118], ["Ga", 0.6667, 0.8333, 0.118], ["Ga", 0.5, 0.0, 0.118], ["Ga", 0.6667, 0.3333, 0.118], ["Ga", 0.8333, 0.6667, 0.118], ["Ga", 0.8333, 0.1667, 0.118], ["N", 0.1667, 0.6667, 0.1326], ["N", 0.3333, 1.0, 0.1326], ["N", 0.1667, 0.1667, 0.1326], ["N", 0.3333, 0.5, 0.1326], ["N", 0.5, 0.8333, 0.1326], ["N", 0.5, 0.3333, 0.1326], ["N", 0.6667, 0.6667, 0.1326], ["N", 0.8333, 1.0, 0.1326], ["N", 0.6667, 0.1667, 0.1326], ["N", 0.8333, 0.5, 0.1326], ["N", 0.0, 0.8333, 0.1326], ["N", 1.0, 0.3333, 0.1326], ["Ga", 0.1667, 0.6667, 0.1771], ["Ga", 0.3333, 1.0, 0.1771], ["Ga", 0.1667, 0.1667, 0.1771], ["Ga", 0.3333, 0.5, 0.1771], ["Ga", 0.5, 0.8333, 0.1771], ["Ga", 0.5, 0.3333, 0.1771], ["Ga", 0.6667, 0.6667, 0.1771], ["Ga", 0.8333, 1.0, 0.1771], ["Ga", 0.6667, 0.1667, 0.1771], ["Ga", 0.8333, 0.5, 0.1771], ["Ga", 0.0, 0.8333, 0.1771], ["Ga", 1.0, 0.3333, 0.1771], ["N", 0.0, 0.5, 0.1916], ["N", 0.1667, 0.8333, 0.1916], ["N", 0.0, 0.0, 0.1916], ["N", 0.1667, 0.3333, 0.1916], ["N", 0.3333, 0.6667, 0.1916], ["N", 0.3333, 0.1667, 0.1916], ["N", 0.5, 0.5, 0.1916], ["N", 0.6667, 0.8333, 0.1916], ["N", 0.5, 0.0, 0.1916], ["N", 0.6667, 0.3333, 0.1916], ["N", 0.8333, 0.6667, 0.1916], ["N", 0.8333, 0.1667, 0.1916], ["Ga", 0.0, 0.5, 0.2361], ["Ga", 0.1667, 0.8333, 0.2361], ["Ga", 0.0, 0.0, 0.2361], ["Ga", 0.1667, 0.3333, 0.2361], ["Ga", 0.3333, 0.6667, 0.2361], ["Ga", 0.3333, 0.1667, 0.2361], ["Ga", 0.5, 0.5, 0.2361], ["Ga", 0.6667, 0.8333, 0.2361], ["Ga", 0.5, 0.0, 0.2361], ["Ga", 0.6667, 0.3333, 0.2361], ["Ga", 0.8333, 0.6667, 0.2361], ["Ga", 0.8333, 0.1667, 0.2361], ["N", 0.1667, 0.6667, 0.2506], ["N", 0.3333, 1.0, 0.2506], ["N", 0.1667, 0.1667, 0.2506], ["N", 0.3333, 0.5, 0.2506], ["N", 0.5, 0.8333, 0.2506], ["N", 0.5, 0.3333, 0.2506], ["N", 0.6667, 0.6667, 0.2506], ["N", 0.8333, 1.0, 0.2506], ["N", 0.6667, 0.1667, 0.2506], ["N", 0.8333, 0.5, 0.2506], ["N", 0.0, 0.8333, 0.2506], ["N", 1.0, 0.3333, 0.2506], ["H", 0.3333, 1.0, 0.2738], ["H", 0.1667, 0.1667, 0.2738], ["H", 0.3333, 0.5, 0.2738], ["H", 0.5, 0.8333, 0.2738], ["H", 0.6667, 0.6667, 0.2738], ["H", 0.6667, 0.1667, 0.2738], ["H", 0.8333, 0.5, 0.2738], ["H", 0.0, 0.8333, 0.2738], ["H", 1.0, 0.3333, 0.2738], ["N", 0.6815, 0.9596, 0.7376], ["O", 0.9908, 0.6613, 0.9064], ["Hf", 0.6525, 0.6584, 0.7006], ["O", 0.179, 0.5044, 0.7255], ["Hf", 0.6731, 0.6852, 0.9314], ["O", 0.5302, 0.1116, 0.7853], ["O", 0.7224, 0.4735, 0.7825], ["Al", 0.6176, 0.5204, 0.8033], ["O", 0.1816, 0.3243, 0.7914], ["O", 0.0141, 0.1575, 0.9009], ["Hf", 0.4753, 0.3157, 0.9394], ["O", 0.5522, 0.0307, 0.6814], ["N", 0.6423, 0.5976, 0.8415], ["O", 0.1594, 0.8142, 0.6787], ["Hf", 0.4095, 0.1572, 0.821], ["O", 0.4512, 0.3708, 0.8027], ["O", 0.043, 0.1132, 0.8463], ["O", 0.0002, 0.1693, 0.7288], ["O", 0.1617, 0.3396, 0.9586], ["Al", 0.8383, 0.5052, 0.7012], ["Hf", 0.0026, 0.3364, 0.708], ["O", 0.7172, 0.9886, 0.9108], ["N", 0.6686, 0.5053, 0.9025], ["N", 0.4395, 0.6349, 0.8056], ["Hf", 0.1607, 0.162, 0.758], ["O", 0.8299, 0.8587, 0.8406], ["Hf", 0.8448, 0.6664, 0.7564], ["O", 0.6468, 0.7993, 0.96], ["O", 0.6917, 0.5132, 0.7237], ["Hf", 0.8365, 0.9873, 0.7058], ["O", 0.0298, 0.3857, 0.8463], ["Hf", 0.4727, 0.32, 0.7053], ["N", 0.8472, 0.82, 0.7273], ["N", 0.0254, 0.7882, 0.8462], ["Hf", 0.8351, 0.679, 0.8661], ["N", 0.991, 0.4848, 0.954], ["Hf", 0.8387, 0.9981, 0.8755], ["O", 0.8148, 0.1379, 0.8481], ["O", 0.3362, 0.7003, 0.6798], ["Hf", 0.4973, 0.4691, 0.8754], ["O", 0.9831, 0.7522, 0.7907], ["O", 0.1508, 0.8106, 0.9567], ["N", 0.3395, 0.3329, 0.9092], ["Hf", 0.7853, 0.3355, 0.7739], ["O", 0.2181, 0.0446, 0.8438], ["Al", 0.6291, 0.7597, 0.8297], ["O", 0.5209, 0.0431, 0.8996], ["Hf", 0.1808, 0.6836, 0.7117], ["N", 0.8298, 0.6637, 0.9552], ["Hf", 0.2045, 0.1639, 0.8807], ["Hf", 0.3293, 0.4976, 0.9315], ["Hf", 0.6009, 0.0313, 0.8259], ["O", 0.4127, 0.2656, 0.8601], ["O", 0.1817, 0.0164, 0.7297], ["O", 0.3356, 0.1592, 0.9604], ["Hf", 0.0187, 0.8563, 0.9327], ["O", 0.1763, 0.3706, 0.68], ["N", 0.1598, 0.482, 0.9064], ["Al", 0.0045, 0.6299, 0.8183], ["O", 0.3559, 0.1787, 0.6774], ["O", 0.3111, 0.6496, 0.9571], ["Hf", 0.5373, 0.7353, 0.7684], ["O", 0.6516, 0.2388, 0.8343], ["O", 0.3025, 0.4341, 0.8497], ["N", 0.4825, 0.4868, 0.6803], ["N", 0.6042, 0.8752, 0.8564], ["N", 0.4827, 0.652, 0.7258], ["Hf", 0.0337, 0.8604, 0.7045], ["Hf", 0.5142, 0.8558, 0.8958], ["O", 0.8646, 0.5206, 0.8469], ["Hf", 0.0005, 0.222, 0.8154], ["O", 0.9862, 0.4939, 0.6803], ["O", 0.3217, 0.3318, 0.7305], ["N", 0.8231, 0.3329, 0.7282], ["O", 0.6601, 0.9047, 0.7982], ["O", 0.1655, 0.9801, 0.8995], ["Al", 0.3425, 0.4455, 0.8095], ["O", 0.8375, 0.1716, 0.6812], ["Al", 0.3269, 0.4822, 0.7074], ["O", 0.9898, 0.984, 0.6773], ["Al", 0.6716, 0.1953, 0.7023], ["N", 0.9901, 0.6645, 0.7263], ["O", 0.6773, 0.6758, 0.7792], ["Hf", 0.8273, 0.3318, 0.8591], ["N", 0.3456, 0.8414, 0.7359], ["Hf", 0.82, 0.4945, 0.9323], ["O", 0.8405, 0.1761, 0.9583], ["O", 0.5217, 0.1795, 0.7268], ["Al", 0.7971, 0.0216, 0.7721], ["Hf", 0.5095, 0.8513, 0.7066], ["O", 0.2901, 0.7535, 0.8907], ["O", 0.8295, 0.3136, 0.9043], ["Hf", 0.2262, 0.866, 0.8619], ["Hf", 0.0024, 0.3004, 0.9305], ["O", 0.8422, 0.8185, 0.9014], ["O", 0.8218, 0.1802, 0.7896], ["N", 0.4035, 0.9704, 0.8367], ["N", 0.6564, 0.3113, 0.9534], ["Hf", 0.2142, 0.5481, 0.8625], ["O", 0.4982, 0.4947, 0.9587], ["N", 0.6708, 0.839, 0.6795], ["O", 0.9568, 0.4779, 0.7928], ["N", 0.4898, 0.6384, 0.9024], ["Hf", 0.0412, 0.9428, 0.8163], ["Hf", 0.6548, 0.1264, 0.934], ["O", 0.6792, 0.3405, 0.6798], ["O", 0.8309, 0.6499, 0.6771], ["O", 0.1692, 0.6708, 0.8366], ["O", 0.0048, 0.9848, 0.9588], ["Hf", 0.3716, 0.0273, 0.7531], ["Hf", 0.1514, 0.6492, 0.9319], ["N", 0.9706, 0.0505, 0.7855], ["O", 0.5187, 0.9875, 0.9603], ["N", 0.2558, 0.079, 0.7857]]}, "structure_after_r2scan": {"lattice_angstrom": [[9.567, 5.524, 0.0], [-9.567, 5.524, 0.0], [0.0, 0.0, 44.002]], "sites_fractional": [["Ga", 0.9997, 0.5008, 0.6377], ["Ga", 0.1691, 0.8329, 0.637], ["Ga", 0.0015, 0.0021, 0.6357], ["Ga", 0.1711, 0.3399, 0.6387], ["Ga", 0.3345, 0.6714, 0.638], ["Ga", 0.3354, 0.1687, 0.6368], ["Ga", 0.4967, 0.499, 0.6378], ["Ga", 0.6677, 0.8357, 0.6373], ["Ga", 0.5068, 0.0073, 0.639], ["Ga", 0.6677, 0.3372, 0.6366], ["Ga", 0.8345, 0.6672, 0.6358], ["Ga", 0.8354, 0.1687, 0.6374], ["N", 0.1661, 0.6656, 0.623], ["N", 0.3369, 0.0006, 0.6238], ["N", 0.1686, 0.1714, 0.6235], ["N", 0.3342, 0.5054, 0.6228], ["N", 0.501, 0.8385, 0.6234], ["N", 0.502, 0.3357, 0.6221], ["N", 0.6663, 0.6674, 0.6228], ["N", 0.8347, 0.0031, 0.6225], ["N", 0.6702, 0.1712, 0.6232], ["N", 0.835, 0.5006, 0.6223], ["N", 0.0031, 0.8352, 0.6225], ["N", 0.0018, 0.3351, 0.6235], ["Ga", 0.1666, 0.6661, 0.5787], ["Ga", 0.3344, 0.0, 0.5791], ["Ga", 0.1672, 0.1681, 0.5789], ["Ga", 0.3335, 0.5008, 0.5788], ["Ga", 0.4999, 0.8341, 0.579], ["Ga", 0.5006, 0.3342, 0.5784], ["Ga", 0.6661, 0.6665, 0.5787], ["Ga", 0.8331, 0.0004, 0.5784], ["Ga", 0.6669, 0.167, 0.5787], ["Ga", 0.8337, 0.4998, 0.5783], ["Ga", 0.0005, 0.8334, 0.5783], ["Ga", 0.0005, 0.3336, 0.579], ["N", 0.0, 0.5, 0.5641], ["N", 0.1667, 0.8333, 0.5641], ["N", 0.0, 0.0, 0.5641], ["N", 0.1667, 0.3333, 0.5641], ["N", 0.3333, 0.6667, 0.5641], ["N", 0.3333, 0.1667, 0.5641], ["N", 0.5, 0.5, 0.5641], ["N", 0.6667, 0.8333, 0.5641], ["N", 0.5, 0.0, 0.5641], ["N", 0.6667, 0.3333, 0.5641], ["N", 0.8333, 0.6667, 0.5641], ["N", 0.8333, 0.1667, 0.5641], ["Ga", 0.0, 0.5, 0.5196], ["Ga", 0.1667, 0.8333, 0.5196], ["Ga", 0.0, 0.0, 0.5196], ["Ga", 0.1667, 0.3333, 0.5196], ["Ga", 0.3333, 0.6667, 0.5196], ["Ga", 0.3333, 0.1667, 0.5196], ["Ga", 0.5, 0.5, 0.5196], ["Ga", 0.6667, 0.8333, 0.5196], ["Ga", 0.5, 0.0, 0.5196], ["Ga", 0.6667, 0.3333, 0.5196], ["Ga", 0.8333, 0.6667, 0.5196], ["Ga", 0.8333, 0.1667, 0.5196], ["N", 0.1667, 0.6667, 0.505], ["N", 0.3333, 1.0, 0.505], ["N", 0.1667, 0.1667, 0.505], ["N", 0.3333, 0.5, 0.505], ["N", 0.5, 0.8333, 0.505], ["N", 0.5, 0.3333, 0.505], ["N", 0.6667, 0.6667, 0.505], ["N", 0.8333, 1.0, 0.505], ["N", 0.6667, 0.1667, 0.505], ["N", 0.8333, 0.5, 0.505], ["N", 0.0, 0.8333, 0.505], ["N", 1.0, 0.3333, 0.505], ["Ga", 0.1667, 0.6667, 0.4606], ["Ga", 0.3333, 1.0, 0.4606], ["Ga", 0.1667, 0.1667, 0.4606], ["Ga", 0.3333, 0.5, 0.4606], ["Ga", 0.5, 0.8333, 0.4606], ["Ga", 0.5, 0.3333, 0.4606], ["Ga", 0.6667, 0.6667, 0.4606], ["Ga", 0.8333, 1.0, 0.4606], ["Ga", 0.6667, 0.1667, 0.4606], ["Ga", 0.8333, 0.5, 0.4606], ["Ga", 0.0, 0.8333, 0.4606], ["Ga", 1.0, 0.3333, 0.4606], ["N", 0.0, 0.5, 0.446], ["N", 0.1667, 0.8333, 0.446], ["N", 0.0, 0.0, 0.446], ["N", 0.1667, 0.3333, 0.446], ["N", 0.3333, 0.6667, 0.446], ["N", 0.3333, 0.1667, 0.446], ["N", 0.5, 0.5, 0.446], ["N", 0.6667, 0.8333, 0.446], ["N", 0.5, 0.0, 0.446], ["N", 0.6667, 0.3333, 0.446], ["N", 0.8333, 0.6667, 0.446], ["N", 0.8333, 0.1667, 0.446], ["Ga", 0.0, 0.5, 0.4015], ["Ga", 0.1667, 0.8333, 0.4015], ["Ga", 0.0, 0.0, 0.4015], ["Ga", 0.1667, 0.3333, 0.4015], ["Ga", 0.3333, 0.6667, 0.4015], ["Ga", 0.3333, 0.1667, 0.4015], ["Ga", 0.5, 0.5, 0.4015], ["Ga", 0.6667, 0.8333, 0.4015], ["Ga", 0.5, 0.0, 0.4015], ["Ga", 0.6667, 0.3333, 0.4015], ["Ga", 0.8333, 0.6667, 0.4015], ["Ga", 0.8333, 0.1667, 0.4015], ["N", 0.1667, 0.6667, 0.387], ["N", 0.3333, 1.0, 0.387], ["N", 0.1667, 0.1667, 0.387], ["N", 0.3333, 0.5, 0.387], ["N", 0.5, 0.8333, 0.387], ["N", 0.5, 0.3333, 0.387], ["N", 0.6667, 0.6667, 0.387], ["N", 0.8333, 1.0, 0.387], ["N", 0.6667, 0.1667, 0.387], ["N", 0.8333, 0.5, 0.387], ["N", 0.0, 0.8333, 0.387], ["N", 1.0, 0.3333, 0.387], ["H", 0.3333, 1.0, 0.3638], ["H", 0.1667, 0.1667, 0.3638], ["H", 0.3333, 0.5, 0.3638], ["H", 0.5, 0.8333, 0.3638], ["H", 0.6667, 0.6667, 0.3638], ["H", 0.6667, 0.1667, 0.3638], ["H", 0.8333, 0.5, 0.3638], ["H", 0.0, 0.8333, 0.3638], ["H", 1.0, 0.3333, 0.3638], ["Ga", 0.9966, 0.4956, 0.9974], ["Ga", 0.1646, 0.8308, 0.0002], ["Ga", 0.9982, 0.9979, 0.0003], ["Ga", 0.1645, 0.3311, 0.0009], ["Ga", 0.3317, 0.6668, 0.0], ["Ga", 0.3294, 0.1613, 0.0019], ["Ga", 0.5014, 0.5005, 0.0027], ["Ga", 0.6632, 0.8306, 0.0008], ["Ga", 0.4993, 0.9961, 0.0014], ["Ga", 0.6652, 0.3281, 0.9983], ["Ga", 0.8324, 0.6661, 0.9986], ["Ga", 0.833, 0.1654, 0.0008], ["N", 0.1633, 0.6631, 0.014], ["N", 0.3312, 0.9953, 0.0149], ["N", 0.1643, 0.1654, 0.015], ["N", 0.3326, 0.4994, 0.0143], ["N", 0.4966, 0.8288, 0.0155], ["N", 0.5, 0.3314, 0.0146], ["N", 0.6676, 0.6654, 0.0154], ["N", 0.8313, 0.9981, 0.0144], ["N", 0.6666, 0.1655, 0.015], ["N", 0.8311, 0.4971, 0.0134], ["N", 0.999, 0.831, 0.0148], ["N", 0.9992, 0.3327, 0.0147], ["Ga", 0.1656, 0.6658, 0.0585], ["Ga", 0.3328, 0.9987, 0.0592], ["Ga", 0.166, 0.1665, 0.0592], ["Ga", 0.3331, 0.5002, 0.059], ["Ga", 0.4994, 0.8325, 0.0593], ["Ga", 0.501, 0.3331, 0.059], ["Ga", 0.6678, 0.6669, 0.0593], ["Ga", 0.8331, 0.9999, 0.0588], ["Ga", 0.667, 0.1673, 0.059], ["Ga", 0.8332, 0.4997, 0.0579], ["Ga", 0.9996, 0.8325, 0.0588], ["Ga", 0.9997, 0.3339, 0.0588], ["N", 0.0, 0.5, 0.0736], ["N", 0.1667, 0.8333, 0.0736], ["N", 0.0, 0.0, 0.0736], ["N", 0.1667, 0.3333, 0.0736], ["N", 0.3333, 0.6667, 0.0736], ["N", 0.3333, 0.1667, 0.0736], ["N", 0.5, 0.5, 0.0736], ["N", 0.6667, 0.8333, 0.0736], ["N", 0.5, 0.0, 0.0736], ["N", 0.6667, 0.3333, 0.0736], ["N", 0.8333, 0.6667, 0.0736], ["N", 0.8333, 0.1667, 0.0736], ["Ga", 0.0, 0.5, 0.118], ["Ga", 0.1667, 0.8333, 0.118], ["Ga", 0.0, 0.0, 0.118], ["Ga", 0.1667, 0.3333, 0.118], ["Ga", 0.3333, 0.6667, 0.118], ["Ga", 0.3333, 0.1667, 0.118], ["Ga", 0.5, 0.5, 0.118], ["Ga", 0.6667, 0.8333, 0.118], ["Ga", 0.5, 0.0, 0.118], ["Ga", 0.6667, 0.3333, 0.118], ["Ga", 0.8333, 0.6667, 0.118], ["Ga", 0.8333, 0.1667, 0.118], ["N", 0.1667, 0.6667, 0.1326], ["N", 0.3333, 1.0, 0.1326], ["N", 0.1667, 0.1667, 0.1326], ["N", 0.3333, 0.5, 0.1326], ["N", 0.5, 0.8333, 0.1326], ["N", 0.5, 0.3333, 0.1326], ["N", 0.6667, 0.6667, 0.1326], ["N", 0.8333, 1.0, 0.1326], ["N", 0.6667, 0.1667, 0.1326], ["N", 0.8333, 0.5, 0.1326], ["N", 0.0, 0.8333, 0.1326], ["N", 1.0, 0.3333, 0.1326], ["Ga", 0.1667, 0.6667, 0.1771], ["Ga", 0.3333, 1.0, 0.1771], ["Ga", 0.1667, 0.1667, 0.1771], ["Ga", 0.3333, 0.5, 0.1771], ["Ga", 0.5, 0.8333, 0.1771], ["Ga", 0.5, 0.3333, 0.1771], ["Ga", 0.6667, 0.6667, 0.1771], ["Ga", 0.8333, 1.0, 0.1771], ["Ga", 0.6667, 0.1667, 0.1771], ["Ga", 0.8333, 0.5, 0.1771], ["Ga", 0.0, 0.8333, 0.1771], ["Ga", 1.0, 0.3333, 0.1771], ["N", 0.0, 0.5, 0.1916], ["N", 0.1667, 0.8333, 0.1916], ["N", 0.0, 0.0, 0.1916], ["N", 0.1667, 0.3333, 0.1916], ["N", 0.3333, 0.6667, 0.1916], ["N", 0.3333, 0.1667, 0.1916], ["N", 0.5, 0.5, 0.1916], ["N", 0.6667, 0.8333, 0.1916], ["N", 0.5, 0.0, 0.1916], ["N", 0.6667, 0.3333, 0.1916], ["N", 0.8333, 0.6667, 0.1916], ["N", 0.8333, 0.1667, 0.1916], ["Ga", 0.0, 0.5, 0.2361], ["Ga", 0.1667, 0.8333, 0.2361], ["Ga", 0.0, 0.0, 0.2361], ["Ga", 0.1667, 0.3333, 0.2361], ["Ga", 0.3333, 0.6667, 0.2361], ["Ga", 0.3333, 0.1667, 0.2361], ["Ga", 0.5, 0.5, 0.2361], ["Ga", 0.6667, 0.8333, 0.2361], ["Ga", 0.5, 0.0, 0.2361], ["Ga", 0.6667, 0.3333, 0.2361], ["Ga", 0.8333, 0.6667, 0.2361], ["Ga", 0.8333, 0.1667, 0.2361], ["N", 0.1667, 0.6667, 0.2506], ["N", 0.3333, 1.0, 0.2506], ["N", 0.1667, 0.1667, 0.2506], ["N", 0.3333, 0.5, 0.2506], ["N", 0.5, 0.8333, 0.2506], ["N", 0.5, 0.3333, 0.2506], ["N", 0.6667, 0.6667, 0.2506], ["N", 0.8333, 1.0, 0.2506], ["N", 0.6667, 0.1667, 0.2506], ["N", 0.8333, 0.5, 0.2506], ["N", 0.0, 0.8333, 0.2506], ["N", 1.0, 0.3333, 0.2506], ["H", 0.3333, 1.0, 0.2738], ["H", 0.1667, 0.1667, 0.2738], ["H", 0.3333, 0.5, 0.2738], ["H", 0.5, 0.8333, 0.2738], ["H", 0.6667, 0.6667, 0.2738], ["H", 0.6667, 0.1667, 0.2738], ["H", 0.8333, 0.5, 0.2738], ["H", 0.0, 0.8333, 0.2738], ["H", 1.0, 0.3333, 0.2738], ["N", 0.6773, 0.963, 0.7375], ["O", 0.9943, 0.6688, 0.9068], ["Hf", 0.6475, 0.6592, 0.7015], ["O", 0.1736, 0.5035, 0.726], ["Hf", 0.6743, 0.6902, 0.9311], ["O", 0.5272, 0.1163, 0.7852], ["O", 0.7157, 0.4721, 0.7828], ["Al", 0.6122, 0.5214, 0.8032], ["O", 0.1761, 0.3229, 0.7914], ["O", 0.0143, 0.161, 0.9008], ["Hf", 0.4749, 0.3167, 0.9384], ["O", 0.5516, 0.0337, 0.6815], ["N", 0.6422, 0.6015, 0.8414], ["O", 0.1552, 0.8128, 0.6789], ["Hf", 0.4087, 0.1597, 0.8215], ["O", 0.4461, 0.3713, 0.8034], ["O", 0.0415, 0.1156, 0.846], ["O", 0.9979, 0.1704, 0.729], ["O", 0.161, 0.3432, 0.9585], ["Al", 0.8345, 0.5057, 0.7015], ["Hf", 0.9976, 0.3351, 0.7082], ["O", 0.7167, 0.9894, 0.9112], ["N", 0.6692, 0.5086, 0.9023], ["N", 0.4305, 0.6325, 0.8066], ["Hf", 0.1562, 0.1629, 0.7581], ["O", 0.8289, 0.8623, 0.8408], ["Hf", 0.8399, 0.6656, 0.7567], ["O", 0.6446, 0.7987, 0.9604], ["O", 0.6872, 0.5131, 0.7239], ["Hf", 0.8347, 0.989, 0.706], ["O", 0.0284, 0.3878, 0.8465], ["Hf", 0.4672, 0.3216, 0.7055], ["N", 0.8447, 0.8221, 0.728], ["N", 0.0256, 0.7934, 0.8462], ["Hf", 0.8359, 0.6846, 0.8659], ["N", 0.992, 0.4883, 0.9538], ["Hf", 0.8389, 0.0011, 0.8757], ["O", 0.8132, 0.1404, 0.8486], ["O", 0.3331, 0.6986, 0.6801], ["Hf", 0.4984, 0.472, 0.8749], ["O", 0.9773, 0.7491, 0.7911], ["O", 0.1511, 0.8142, 0.9572], ["N", 0.34, 0.3376, 0.9091], ["Hf", 0.7751, 0.3313, 0.7744], ["O", 0.2193, 0.0489, 0.8443], ["Al", 0.6333, 0.765, 0.8298], ["O", 0.5217, 0.0479, 0.9001], ["Hf", 0.1759, 0.6823, 0.7121], ["N", 0.8296, 0.6663, 0.9551], ["Hf", 0.2048, 0.1695, 0.8804], ["Hf", 0.3304, 0.5018, 0.9312], ["Hf", 0.6004, 0.0332, 0.826], ["O", 0.4164, 0.2675, 0.8611], ["O", 0.1788, 0.0152, 0.73], ["O", 0.3378, 0.1654, 0.9608], ["Hf", 0.0206, 0.8608, 0.9324], ["O", 0.1735, 0.3741, 0.6799], ["N", 0.1608, 0.4869, 0.9064], ["Al", 0.0011, 0.6303, 0.8188], ["O", 0.3533, 0.18, 0.6774], ["O", 0.3115, 0.6536, 0.9573], ["Hf", 0.5258, 0.7325, 0.7693], ["O", 0.6485, 0.24, 0.8349], ["O", 0.2952, 0.4269, 0.85], ["N", 0.4793, 0.4887, 0.6805], ["N", 0.6053, 0.8787, 0.8565], ["N", 0.4788, 0.6523, 0.7262], ["Hf", 0.0293, 0.8588, 0.7048], ["Hf", 0.5145, 0.8595, 0.8957], ["O", 0.8641, 0.5244, 0.8477], ["Hf", 0.9946, 0.2209, 0.8153], ["O", 0.9822, 0.4941, 0.6806], ["O", 0.3169, 0.3328, 0.7307], ["N", 0.8175, 0.3325, 0.7283], ["O", 0.6545, 0.9023, 0.7982], ["O", 0.1668, 0.9867, 0.9], ["Al", 0.335, 0.4427, 0.8099], ["O", 0.8416, 0.1727, 0.6806], ["Al", 0.3226, 0.4851, 0.7076], ["O", 0.9868, 0.9829, 0.6775], ["Al", 0.664, 0.1974, 0.7031], ["N", 0.986, 0.6638, 0.7268], ["O", 0.6689, 0.6746, 0.7791], ["Hf", 0.8266, 0.335, 0.859], ["N", 0.342, 0.841, 0.7363], ["Hf", 0.8203, 0.4978, 0.932], ["O", 0.8421, 0.1796, 0.9584], ["O", 0.5149, 0.1796, 0.7269], ["Al", 0.7912, 0.02, 0.7721], ["Hf", 0.5063, 0.8538, 0.707], ["O", 0.2911, 0.7585, 0.8912], ["O", 0.8294, 0.3166, 0.9042], ["Hf", 0.2264, 0.8691, 0.8621], ["Hf", 0.0029, 0.3042, 0.9301], ["O", 0.8439, 0.8231, 0.9017], ["O", 0.8126, 0.1762, 0.7901], ["N", 0.4031, 0.9724, 0.8368], ["N", 0.6583, 0.317, 0.9537], ["Hf", 0.2125, 0.5481, 0.862], ["O", 0.4967, 0.4939, 0.9587], ["N", 0.6681, 0.8396, 0.68], ["O", 0.9464, 0.4713, 0.7942], ["N", 0.4917, 0.6425, 0.9025], ["Hf", 0.0435, 0.9475, 0.8162], ["Hf", 0.6566, 0.1305, 0.9341], ["O", 0.6752, 0.3416, 0.6798], ["O", 0.8287, 0.6509, 0.6775], ["O", 0.1659, 0.6729, 0.8372], ["O", 0.0049, 0.9861, 0.9593], ["Hf", 0.3646, 0.0264, 0.7532], ["Hf", 0.1528, 0.6543, 0.9317], ["N", 0.966, 0.0507, 0.7856], ["O", 0.522, 0.9944, 0.9608], ["N", 0.2491, 0.0776, 0.7862]]}, "definitions": "The barrier for holes is the channel's valence edge less the insulator's, and that for electrons is the insulator's conduction edge less the channel's. By our own rule, the glass's valence edge passes over one filled level for every 20 anions, which in oxides usually puts it 0.2 to 0.7 eV under the highest, and with nitrogen can put it further. Its conduction edge passes over up to as many empty levels that are spread over fewer than ten atoms.", "run_times": ["r²SCAN and HSE06 on the channel's crystal (4 atoms): 11 s on 16 vCPUs (Intel Xeon).", "melt, quench and vibrations of the glass with PET-MAD, 6 runs (106 atoms): 945 to 2,847 s each on 4 vCPUs (AMD EPYC, Intel Xeon).", "r²SCAN relaxation of the glass in the DFT code, 6 runs (106 atoms): 215 to 670 s each on 16 vCPUs (AMD EPYC, Intel Xeon).", "levels of the glass in the DFT code, once with HSE06 and twice with dielectric-dependent PBE0, 6 runs (106 atoms): 436 to 1,176 s each on 16 vCPUs (AMD EPYC, Intel Xeon).", "melt and quench of the insulator on the channel with PET-MAD, 10 runs (282 atoms): 505 to 1,475 s each on 16 vCPUs (AMD EPYC, Intel Xeon).", "r²SCAN relaxation of the stack in the DFT code, 10 runs (372 atoms): 505 to 1,311 s each on 16 vCPUs (Intel Xeon)."]}